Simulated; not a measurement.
{"series": "Guests making the same hops into vacancies of amorphous W₃₆Si₁₄N₅₀, in which only the guest changes", "guest": "La", "host": "amorphous W₃₆Si₁₄N₅₀", "what": "One La atom on a site of W, hopping into a vacancy of that site's element beside it. A real glass needn't diffuse by vacancies, which can close up, above all when it's warm.", "method": "Plane-wave PAW DFT in our DFT code, in neutral cells at the host's own lattice, with a Gaussian smearing of 0.1 eV and no vibrational terms. r²SCAN relaxed the atoms to about 0.025 eV/Å, and ran climbing-image elastic bands to 0.06, at the one k-point (¼, ¼, ¼) and without the program's default test that a top has only one unstable direction. Its energies are single points with a search for lower electronic states, on a shifted 2×2×2 mesh, with a smooth cutoff centred on 510 eV, and are extrapolated to no smearing. PBEsol and RPBE have the same structures, scaled to the host's volume in that functional, with no relaxation or search of their own, so a very low barrier can come out negative. They start from r²SCAN's state, or for a foreign guest from V to Ni afresh, with a moment on it.", "search": "The learned potential PET-MAD-S 1.6 tried 24 random vacancies, each with up to three of its nearest like atoms. 24 stayed open at both ends of a hop with a barrier, and each took its easiest such hop. r²SCAN ran 12 of them for the host's own atom, and these are among those that it confirmed. So they aren't a fair sample of all its sites, and probably favour that atom over a guest. A guest starts from that atom's band. The potential also relaxed three bowed paths for it, and r²SCAN ran the lowest that went another way, if that was about as low. Other neighbours' hops, and the vacancy's way back round the guest, weren't tried.", "definitions": "The substitution energy is that of exchanging a host atom for the guest, with both elements as reservoirs. It and the binding count from any lower state to which the host relaxed once its atom was put back (host_settled_by_eV). A vacancy's formation energy is against its own element too. The binding is positive where the guest makes the vacancy cheaper to form. The barrier is the path's top over its start. The activation over the host's own atom is the guest's barrier, less that atom's on the same hop and less the binding. An element's reference is its crystal, relaxed in each functional: double hexagonal close-packed La; body-centred cubic W. A rate is (kT/h) exp(−barrier/kT), with that prefactor assumed, for a guest that is already at the start. It ignores the hop back, and so is no rate of diffusion. Neighbours lie within 0.45 Å of the sum of the two covalent radii. Charges and volumes are Bader's, and are null where the program warned of unstable basins at or beside the guest, and for Be, whose charges proved erratic. Moments are Hirshfeld's, and in a host that is otherwise no magnet a small one on the cell alone may be an artefact. atoms_near lists those within 3.6 Å of the guest, by their x, y and z from it in Å. band is at the one k-point, and gives each image's distance of the guest from its start in Å, and its energy in eV. Of the other bands, an unfinished one was usually stopped as too high, so its top is no saddle, and one to no well ends under 0.05 eV below its top. band's_warnings are the program's own codes. estimated_change_at_a_relaxed_volume_eV comes from the pressures and the bulk modulus, and isn't included in any value.", "lab_check": "This sort of host hasn't been checked. In metallic glasses, changes between guests in the main method's mean activation over the host's own atom missed those in measured activation energies of diffusion by 105% of their size.", "known_errors": "Sites differ, and one guest's barriers in one host scatter by a median 60% of their mean. A missed path leaves a barrier too high. Twice as many bowed paths from another seed moved 48 barriers by a mean of 0.000 eV (0.0% of their mean size). Going from the one k-point to the mesh moved 1309 barriers of voids and vacancies by a mean of 0.05 eV (5% of their mean size), and a 3×3×3 mesh then moved 16 voids' barriers by a mean of 0.02 eV (1% of their mean size). VASP's r²SCAN, on the same structures, differed from 23 barriers by a mean of 0.005 eV (0.5% of their mean size). The test of a top's order left 13 voids' barriers unchanged, 12 of them in metallic glasses. Three more, in trial cells of nitrides, gave no comparison, as the repeat found a lower start. No larger cell was tried.", "the_host": {"cells": "3 periodic cells with no surface, chosen from four or five for a low energy and no strong Bragg peak, though so small a cell can be partly ordered or demixed. Learned potentials quenched them from the melt (NEP89, under 1 GPa, at about 100 K/ps; PET-MAD-S 1.6 at about 200 K/ps), with springs to keep hot anions from pairing. The learned PET-MAD-S 1.6 annealed each briefly and kept whichever of 410 or more local disturbances, swaps of unlike atoms among them, lowered it, and r²SCAN relaxed it to about zero stress. Such a glass can still settle further, and a deposited film can be more porous, less pure or crystalline.", "atoms_in_a_cell": {"N": 56, "Si": 16, "W": 40}, "in_r²SCAN_without_spin": {"density_g_cm3": 10.64, "one_cell's_rough_bulk_modulus_GPa": 210, "states_at_the_Fermi_level_per_eV_and_atom": 0.23}}, "over_the_hops": {"on_W_sites": {"substitution_energy_eV": {"count": 4, "mean": {"r²SCAN": -0.97, "PBEsol": -0.94, "RPBE": -0.87}, "r²SCAN's_range": [-2.84, 0.3], "r²SCAN's_standard_error": 0.7, "methods'_agreement_beyond_0.05_eV": {"on_each_member's_sign": {"agree": 4, "disagree": 0}, "on_each_pair's_order": {"agree": 6, "disagree": 0}}}, "barrier_eV": {"count": 1, "mean": {"r²SCAN": 0.63, "PBEsol": 0.78, "RPBE": 0.74}, "methods'_agreement_beyond_0.05_eV": {"on_each_member's_sign": {"agree": 1, "disagree": 0}}}, "activation_over_the_host's_own_atom_eV": null}}, "hops": [{"hop": 1, "cell": 1, "between_sites_of": "W", "no_barrier": "From both sites the guest relaxed to within 1 Å of one place, so it makes no hop between them.", "left_the_site": "With no vacancy beside it, the guest slid 1.6 Å off the site.", "no_binding": "The guest's places with and without the vacancy are 3.3 Å apart, so the difference between two sites would count as binding.", "doubts": ["At the start, the guest lies over 1 Å from its place in the hop of the host's own atom."], "substitution_energy_eV": {"r²SCAN": -2.84, "PBEsol": -2.81, "RPBE": -2.59}, "in_r²SCAN": {"with_no_vacancy": {"distance_from_the_site_Å": 1.6, "neighbours": {"N": {"count": 5, "shortest_Å": 2.33, "mean_Å": 2.53}, "Si": {"count": 3, "shortest_Å": 2.9, "mean_Å": 3.07}, "W": {"count": 8, "shortest_Å": 3.14, "mean_Å": 3.35}}, "charge_e": 1.67, "volume_Å³": 18.1, "moment_μB": 0.0}, "at_the_start": {"neighbours": {"N": {"count": 5, "shortest_Å": 2.46, "mean_Å": 2.59}, "Si": {"count": 5, "shortest_Å": 2.83, "mean_Å": 3.25}, "W": {"count": 7, "shortest_Å": 3.1, "mean_Å": 3.54}}, "charge_e": 1.74, "volume_Å³": 19.1, "moment_μB": 0.0, "atoms_near": "N 1.79 0.73 -1.53; N 1.36 1.61 1.27; N -1.80 0.82 -1.50; N -1.53 1.43 1.49; Si 1.11 0.56 2.55; N -2.86 -0.73 0.27; W -0.95 -1.11 -2.74; Si 1.32 -2.07 -2.00; Si 3.12 0.03 -0.62; W -1.99 -2.41 0.91; W -1.49 -0.03 2.91; W -3.04 1.31 0.21; N -1.67 -2.68 -1.22; Si -1.15 1.84 -2.72; Si 1.80 2.33 -2.06"}}}, {"hop": 2, "cell": 1, "between_sites_of": "W", "no_barrier": "From both sites the guest relaxed to within 1 Å of one place, so it makes no hop between them.", "substitution_energy_eV": {"r²SCAN": -1.2, "PBEsol": -0.99, "RPBE": -1.14}, "in_r²SCAN": {"with_no_vacancy": {"distance_from_the_site_Å": 0.3, "neighbours": {"N": {"count": 7, "shortest_Å": 2.31, "mean_Å": 2.62}, "Si": {"count": 3, "shortest_Å": 3.03, "mean_Å": 3.24}, "W": {"count": 11, "shortest_Å": 3.0, "mean_Å": 3.49}}, "charge_e": 1.74, "volume_Å³": 17.4, "moment_μB": 0.0, "cell's_moment_μB": 0.3}, "at_the_start": {"neighbours": {"N": {"count": 7, "shortest_Å": 2.28, "mean_Å": 2.55}, "Si": {"count": 3, "shortest_Å": 3.15, "mean_Å": 3.36}, "W": {"count": 9, "shortest_Å": 3.05, "mean_Å": 3.45}}, "charge_e": 1.84, "volume_Å³": 17.4, "moment_μB": 0.0, "atoms_near": "N -2.11 0.68 -0.56; N 0.09 -2.40 -0.32; N 0.35 1.72 -1.68; N 2.00 1.30 0.64; N -1.39 0.24 2.11; N 1.69 -1.31 1.72; N -1.24 -0.51 -2.68; W 0.44 -0.27 3.01; W -0.09 -2.15 -2.19; Si 2.95 0.79 -0.77; Si 2.88 0.06 1.73; W -1.44 1.55 -2.62; W -3.04 1.14 1.07; W 0.40 -3.07 1.49; W -2.96 -0.90 -1.70; W 1.72 0.85 -3.00; Si 1.72 2.96 0.98"}}}, {"hop": 3, "cell": 2, "between_sites_of": "W", "no_binding": "Beside the vacancy the guest led to an arrangement that is lower for the host's own atom too, and that gain would count as binding.", "doubts": ["Some of these results are doubtful; see the notes after them."], "barrier_eV": {"r²SCAN": 0.63, "PBEsol": 0.78, "RPBE": 0.74}, "end_over_start_eV": {"r²SCAN": -0.94, "PBEsol": -0.69, "RPBE": -0.8}, "substitution_energy_eV": {"r²SCAN": 0.3, "PBEsol": 0.21, "RPBE": 0.37}, "log10_of_the_hop's_rate_per_s": {"100 °C": {"r²SCAN": 4.3, "PBEsol": 2.4, "RPBE": 2.9, "spread": 1.9}, "400 °C": {"r²SCAN": 8.4, "PBEsol": 7.3, "RPBE": 7.6, "spread": 1.1}}, "host_settled_by_eV": {"r²SCAN": 0.23}, "in_r²SCAN": {"with_no_vacancy": {"distance_from_the_site_Å": 0.4, "neighbours": {"N": {"count": 5, "shortest_Å": 2.27, "mean_Å": 2.56}, "Si": {"count": 3, "shortest_Å": 2.84, "mean_Å": 2.95}, "W": {"count": 9, "shortest_Å": 2.77, "mean_Å": 3.45}}, "charge_e": null, "moment_μB": 0.0}, "at_the_start": {"neighbours": {"N": {"count": 5, "shortest_Å": 2.26, "mean_Å": 2.64}, "Si": {"count": 3, "shortest_Å": 2.81, "mean_Å": 3.06}, "W": {"count": 9, "shortest_Å": 2.78, "mean_Å": 3.55}}, "charge_e": 1.59, "volume_Å³": 19.6, "moment_μB": 0.0, "atoms_near": "N 1.57 -1.45 0.74; N 0.07 -1.81 -1.77; N 0.27 0.75 -2.46; N 1.61 1.23 1.69; W -2.56 -0.73 0.80; Si -0.52 2.75 0.24; Si 0.88 -0.82 -2.87; N -2.10 -2.35 -0.29; Si -1.58 -2.05 -1.97; W 2.13 2.51 0.27; W 0.52 2.66 -1.93; W 3.04 -0.17 1.55; W 2.86 -1.73 -0.73"}, "at_the_top": {"neighbours": {"N": {"count": 4, "shortest_Å": 2.22, "mean_Å": 2.64}, "Si": {"count": 1, "shortest_Å": 2.89, "mean_Å": 2.89}, "W": {"count": 9, "shortest_Å": 2.67, "mean_Å": 3.49}}, "charge_e": 1.63, "volume_Å³": 20.4, "moment_μB": 0.0, "atoms_near": "N 1.77 -1.33 -0.23; N 1.74 1.35 0.78; W -2.58 -0.64 -0.26; Si -0.47 2.75 -0.75; N -0.75 -0.89 2.75; N 0.16 -1.55 -2.58; N -0.87 2.11 2.36; W 3.23 -0.08 0.59; N -2.05 -2.26 -1.27; W 2.18 2.59 -0.67; W 0.71 3.02 1.54; W -2.63 1.66 1.58"}, "moving_most_across_the_top": "the guest", "at_the_end": {"neighbours": {"N": {"count": 7, "shortest_Å": 2.3, "mean_Å": 2.73}, "Si": {"count": 2, "shortest_Å": 3.2, "mean_Å": 3.25}, "W": {"count": 9, "shortest_Å": 3.08, "mean_Å": 3.36}}, "charge_e": 1.73, "volume_Å³": 18.4, "moment_μB": 0.0}, "jump_Å": 2.51, "neighbours_left_behind": 8, "other_atoms_that_moved_over_1_Å": ["Si 1.1"], "band": [[0.0, 0.0], [0.4, 0.31], [1.0, 0.68], [1.8, 0.28], [2.1, -0.17], [2.5, -0.63], [2.5, -1.02], [2.5, -0.89]], "band's_warnings": ["neb_end_point"], "other_bands'_tops_eV": ["0.68"], "moved_with_spin": false, "rise_in_the_cell's_pressure_from_start_to_top_GPa": 0.07, "estimated_change_at_a_relaxed_volume_eV": {"barrier": -0.01}}, "notes_on_the_results": {"doubts": ["At the start, a host atom lies over 1 Å from its place in the hop of the host's own atom."]}}, {"hop": 4, "cell": 3, "between_sites_of": "W", "no_barrier": "The guest hardly rests at its start, as its path rises by under 0.05 eV, on the band or in the single points.", "no_binding": "The guest's places with and without the vacancy are 1.1 Å apart, so the difference between two sites might count as binding.", "substitution_energy_eV": {"r²SCAN": -0.13, "PBEsol": -0.18, "RPBE": -0.13}, "in_r²SCAN": {"with_no_vacancy": {"distance_from_the_site_Å": 0.8, "neighbours": {"N": {"count": 4, "shortest_Å": 2.22, "mean_Å": 2.53}, "Si": {"count": 4, "shortest_Å": 2.95, "mean_Å": 3.2}, "W": {"count": 8, "shortest_Å": 2.83, "mean_Å": 3.32}}, "charge_e": 1.54, "volume_Å³": 18.8, "moment_μB": 0.0}, "at_the_start": {"neighbours": {"N": {"count": 5, "shortest_Å": 2.24, "mean_Å": 2.42}, "Si": {"count": 5, "shortest_Å": 2.94, "mean_Å": 3.18}, "W": {"count": 5, "shortest_Å": 3.18, "mean_Å": 3.58}}, "charge_e": 1.87, "volume_Å³": 18.7, "moment_μB": 0.0, "atoms_near": "N -0.31 2.00 0.98; N 1.58 -1.71 0.07; N -0.79 -0.01 -2.25; N -0.71 -1.59 1.78; N 2.24 1.21 0.83; Si 1.25 2.55 0.76; Si 2.68 -1.23 -1.18; W 0.53 -3.00 0.91; Si -1.77 2.64 0.53; Si 0.21 -1.10 -3.07; Si -1.73 -2.81 0.02; W -2.27 -0.41 2.39; N 1.88 -0.83 -2.63; W -2.70 0.57 -2.00"}}}], "run_times": ["r²SCAN relaxations and elastic bands in our DFT code, for a hop into a vacancy, 4 runs (111 atoms): 37 to 59 s each on one H200.", "searches for lower electronic states, and single points in r²SCAN, PBEsol and RPBE, in our DFT code, 6 runs (111 to 112 atoms): 36 to 115 s each on one H200.", "a search for paths on the learned potential PET-MAD-S 1.6, 4 runs (111 atoms): 83 to 746 s each on 4 vCPUs (AMD EPYC).", "r²SCAN relaxations and elastic bands in our DFT code, for a hop into a vacancy, 4 runs (111 atoms): 17 to 78 s each on one H100.", "searches for lower electronic states, and single points in r²SCAN, PBEsol and RPBE, in our DFT code, 10 runs (111 to 112 atoms): 28 to 94 s each on one H100.", "r²SCAN relaxations in our DFT code, of a guest on the host's site, 4 runs (112 atoms): 229 to 254 s each on 8 vCPUs (AMD EPYC, AMD EPYC 9755, Intel Xeon).", "r²SCAN relaxation of an element's crystal in our DFT code, 2 runs (1 to 4 atoms): 9 to 338 s each on 8 vCPUs (AMD EPYC).", "PBEsol relaxation of an element's crystal in our DFT code, 2 runs (1 to 4 atoms): 7 to 19 s each on 8 vCPUs (AMD EPYC).", "RPBE relaxation of an element's crystal in our DFT code, 2 runs (1 to 4 atoms): 8 to 20 s each on 8 vCPUs (AMD EPYC)."]}